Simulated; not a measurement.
{"formula": "CaAu3Sn2", "space_group": "C2/m", "property": "optical response and colour of a metal", "method": {"name": "r²SCAN", "program": "dft", "known_error": "In our tests on 21 metals, its reflectance near 633 nm missed the measured one by 4 percentage points in the median, but by 19 to 28 in copper, TiN and AuAl₂, and in an earlier test by 38 in VN."}, "notes": ["The spectrum is that of independent particles, without local fields or spin–orbit coupling. The free electrons' damping isn't calculated, but taken as 0.1 eV. The transitions between bands are smeared by 0.1 eV, and their lifetimes, which would smooth peaks and dips, are left out.", "A reflectance is a flat surface's at normal incidence, and the colour is that of its mirror reflection in daylight. They and ε are means over polarisations. The film is free-standing and has that mean ε, and the sunlight is AM1.5G. The sphere is far smaller than the wavelength, and a value for a range is a mean over photon energy.", "r²SCAN puts the filled d bands of Au too high, so any transitions from them begin too low, in a true metal by some tenths of an eV.", "The lowest plasmon is taken as the first energy at which ε₁ rises through zero with an ε₂ under 2, or under 5 if that zero is sharp. The strongest peak of energy loss can lie far higher. Over 8 eV ε₁ often grazes zero, so the plasmon can be many eV wide, and another zero could have counted. Its energy hasn't been tested against measurement."], "values": {"unscreened_plasma_energy_of_free_electrons_eV": 4.5, "least_unscreened_plasma_energy_over_polarisations_eV": 3.64, "polarisation_of_plasmon_and_onset": "in the direction in which the crystal conducts best", "lowest_plasmon_eV": 11.77, "interband_onset_eV": null, "reflectance_percent": {"450 nm": 58, "550 nm": 62, "633 nm": 66, "650 nm": 66}, "permittivity_at_633_nm": {"ε1": -9.3, "ε2": 24}, "interband_ε2": {"0.5 eV": 63, "0.75 eV": 45, "1 eV": 39, "1.25 eV": 33, "1.5 eV": 30, "2 eV": 23, "3 eV": 14, "5 eV": 5.0}, "plasmonic_quality_−ε1/ε2_at_633_nm": 0.39, "colour_CIELAB": {"L*": 83, "a*": 1, "b*": 3, "C*": 3}, "sunlight_absorbed_by_an_opaque_piece_percent": 35, "daylight_through_a_10_nm_film_percent": 21, "width_of_hyperbolic_range_eV": 0.0, "absorption_of_a_small_sphere_in_water_um2_per_um3": {"400 to 700 nm": 15, "700 to 1350 nm": 4.0}, "mean_interband_ε2_from_800_to_2500_nm": 39}, "structure": {"cell": {"a": 17.119, "b": 4.679, "c": 6.871, "beta": 105.42}, "sites": [["Ca", "4i", 0.1208, 0, 0.1637], ["Au", "4i", 0.0674, 0, 0.6842], ["Au", "4i", 0.3083, 0, 0.0699], ["Au", "4i", 0.3627, 0, 0.5032], ["Sn", "4i", 0.2299, 0, 0.675], ["Sn", "4i", 0.4874, 0, 0.2094]], "relaxed_in": "r²SCAN", "starting_structure": "a calculated one from the Alexandria database"}, "ground_state": {"method": "r²SCAN", "program": "dft", "energy_above_hull_meV_per_atom": 24, "magnetic_order": "none"}, "notes_on_the_results": {"notes": ["The free electrons' plasma energy is 4.50 eV (4.9 along b, 4.8 at 22° from a and 3.6 at 37° from c). The plasmon is given for light polarised in the direction in which the crystal conducts best. With the transitions between bands, the lowest plasmon lies at 11.77 eV, where that polarisation's ε₁ rises through zero and ε₂, with the free electrons' part, is 1.0.", "For light polarised in the direction in which the crystal conducts best, the ε₂ of the transitions between bands is already over 1 at 0.3 eV, the lowest energy that is looked at, so no onset is given. A clear window, in which it stays under 1 just above the plasmon, is looked for only where the plasmon lies under 5 eV.", "At 633 nm, by axis, ε is −15 + 18i at 17° from c, −7.3 + 33i at 33° from a and −5.7 + 20i along b. Depending on the polarisation, the reflectance runs from 60 to 71%, a contrast of 11 points.", "The absorption of a small sphere of it in water has no strong, clear peak between 0.5 and 5 eV, but rises to 99 μm² per μm³ by 5 eV. The sphere's plasmon needs ε₁ near −3.5 and a small ε₂.", "From 0.68 eV to 1.74 eV, ε₁ is negative for one polarisation and positive for another. But to count as hyperbolic it has to be larger in size than ε₂ in both, and no such range is 0.05 eV wide. Within that stretch it comes nearest at 1.16 eV, where ε is −23 + 44i at 31° from c and 14 + 34i at 47° from a."]}, "run_times": {"this_property": ["r²SCAN single point with independent-particle optics (12 atoms, 243 k-points, 182 bands, k·p interpolation between the k-points): 73 s on 16 vCPUs (AMD EPYC)."]}}